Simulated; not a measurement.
{"formula": "In2Te5", "space_group": "C2/m", "property": "dielectric response", "method": {"name": "r²SCAN perturbation theory for the field, and r²SCAN+rVV10 finite displacements for the vibrations, at 0 K", "program": "our DFT code", "known_error": "In our tests against measurements, in r²SCAN, electronic permittivities of main-group and closed-shell compounds were typically 4% too high (65 crystals), and static ones over 40 were from 6 to 130% too high, the largest worst (8, mostly measured at room temperature)."}, "notes": ["In our tests on crystals that have gaps under 1.5 eV and no Pb or Bi, the electronic permittivity was up to 40% off.", "The indices and the reflectance, at normal incidence, hold well below the gap and above the vibrations, and the polarisability is by Clausius and Mossotti's relation. A single permittivity is a mean over directions, and the single index and the reflectance follow from the mean electronic permittivity. The principal indices are listed lowest first, and the birefringence is their spread.", "Tensors have x along a and y in the plane of a and b, and a Born tensor is that of the atom at its site's listed position, with a row for each direction of the field. An element's sites are numbered in the structure's order.", "The listed frequencies are harmonic, at Γ and transverse, with each degenerate set given once. Stability away from Γ wasn't calculated.", "The values leave out spin–orbit coupling.", "The remaining notes are on the crystal's structure and ground state.", "Without spin–orbit coupling, a narrow gap in r²SCAN+rVV10 of a compound of Sb, Te, Hg or Tl can be too wide as well as too narrow."], "caution": "Some of these results are doubtful; see the notes after them.", "values": {"static_permittivity": 54.8, "electronic_permittivity": 12.1, "ionic_permittivity": 42.6, "refractive_index": 3.48, "principal_refractive_indices": [2.979, 3.341, 4.047], "birefringence": 1.067, "reflectance_below_the_gap": 0.307, "electronic_polarisability_Å3_per_formula_unit": 45.6, "static_permittivity_tensor": [[11.5, 0, -1.2], [0, 140, 0], [-1.2, 0, 13.2]], "electronic_permittivity_tensor": [[9.98, 0, -1.14], [0, 16.4, 0], [-1.14, 0, 10.1]], "born_charges_e": [{"site": "In", "mean": 2.61, "tensor": [[1.72, 0, -0.12], [0, 3.13, 0], [0.95, 0, 3.0]]}, {"site": "Te1", "mean": 3.24, "tensor": [[1.8, 0, -1.36], [0, 8.44, 0], [-2.32, 0, -0.52]]}, {"site": "Te2", "mean": -1.89, "tensor": [[-1.53, 0, 0.14], [0, -2.71, 0], [-0.33, 0, -1.42]]}, {"site": "Te3", "mean": -2.35, "tensor": [[-1.09, 0, 0.66], [0, -4.64, 0], [0.54, 0, -1.32]]}], "infrared_active_frequencies_cm-1": [35, 39, 42, 85, 108, 134, 137, 163, 193], "permittivity_that_each_adds": [10.9, 0.02, 29.4, 0.19, 0.45, 0.46, 0.73, 0.23, 0.23], "other_optical_frequencies_cm-1": [38, 51, 69, 100, 109, 126, 134, 141, 203], "highest_polar_longitudinal_frequency_cm-1": 200}, "structure": {"cell": {"a": 13.619, "b": 4.325, "c": 9.984, "beta": 124.38}, "sites": [["In", "4i", 0.3837, 0, 0.6017], ["Te", "2a", 0, 0, 0], ["Te", "4i", 0.1795, 0, 0.6185], ["Te", "4i", 0.3996, 0, 0.1051]], "relaxed_in": "r²SCAN+rVV10", "starting_structure": "a calculated one from the Alexandria database"}, "ground_state": {"method": "r²SCAN+rVV10", "program": "our DFT code", "energy_above_hull_meV_per_atom": 0, "magnetic_order": "none"}, "repeats": [{"of": "the dielectric response", "report": ["The electronic permittivity wasn't repeated. The second code's run in finite fields stopped before its end. The repeat of the ions' part gave nothing. By our estimate, VASP's Berry phases would need more time or memory for this cell and gap than we allow.", "The Born charges weren't repeated either, so only the lowest and highest transverse frequencies count as repeated.", "VASP calculated the vibrations at Γ from displacements in r²SCAN+rVV10, for the crystal as our DFT code relaxed it.", "Optical vibrations at Γ run from 36 to 203 cm⁻¹, and number 18. The lowest one's kinetic energy is 78% Te and 22% In, and the highest one's 66% In and 34% Te. In a polar crystal these are the transverse frequencies."]}], "notes_on_the_results": {"notes": ["Light that passes straight through the layers has indices of 3.101 and 4.047, which differ by 0.946. The least direct gap is only 1.27 eV in r²SCAN+rVV10, whose gaps are usually too narrow, so the electronic permittivity and the figures that grow with it may be too large. In our tests r²SCAN's ε∞ was 7% above measurement in GaAs, but 29% in Cu₂O, whose band edge has d states.", "For a field straight across the layers the static permittivity is 11.9. Of the 42.6 that the ions add to the mean permittivity, 29.4 comes from the vibration at 42 cm⁻¹ (kinetic energy 90% Te) and 10.9 from that at 35 cm⁻¹ (84% Te and 16% In). The polar vibrations' mean frequency, weighted by what each adds and taken over inverse squares, is 41 cm⁻¹.", "The lowest optical vibration's kinetic energy is 84% Te and 16% In, and the highest one's 66% In and 34% Te.", "The structure's symmetry forbids piezoelectricity."]}, "run_times": {"this_property": ["Our DFT code, r²SCAN+rVV10 finite-difference Γ-point phonons with their ground state, 2 runs (7 atoms): 67 s (108 k-points) and 2.6 min (400 k-points) on 16 vCPUs (AMD EPYC).", "Our DFT code, r²SCAN DFPT permittivity and Born charges with their ground state (7 atoms, 108 k-points, 375-point k-mesh for the density and further k-points of its own for the field's response): 1.8 min on 16 vCPUs (AMD EPYC).", "Together these used 88 vCPU-minutes."]}}